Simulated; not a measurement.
{"material": "amorphous SiO₂/largely crystalline HfO₂ with an oxide layer of 75% Dy and 25% Ta", "family": "dipole layers between amorphous silica and largely crystalline hafnia", "design": {"dopant": "Dy", "codopant": "Ta", "share": 25}, "added_cations_1e14_per_cm2": {"Dy": 5.44, "Ta": 1.81}, "method": "Learned potentials made this structure. NEP89 quenched the two films, and PET-MAD relaxed them, and then, with every mass set to 25 u, melted the middle of the stack at 5000 K, held it at 3200 K for 4.5 ps, cooled it to 1400 K in 9 ps and then to 100 K, and relaxed it. r²SCAN in our DFT code at 500 eV (PAW, Γ point, dipole correction) then relaxed it for up to 12 steps, towards 0.12 eV/Å. Atoms tagged 0 stayed where the potentials put them, and those tagged 2 moved as one body. The undoped stacks' and crystalline oxides' values were calculated beforehand in our DFT code, with the same PAW files. A threshold shift is the vacuum step of a blank, which is the same stack with a layer of HfO₂, less this stack's. The learned potential is poor for open 4f shells, so it melted Y in place of Dy, and only the DFT relaxation tells the two apart. There Dy is trivalent, with its 4f electrons held in the core, so their levels are left out of the gap.", "check_against_measurements": "This method missed its check: for six elements, differences between mean shifts were 0.32 V off, where 0.25 was allowed and predicting no change gives 0.44. That supports a large change's direction, and not its size. The other quantities are unchecked. Measured with Dy alone, in other stacks: about −0.25 V from a 1 nm cap, of which an unknown share reached the interface (Van Elshocht et al., Journal of Vacuum Science and Technology B 27, 209, 2009).", "limits": "There is no silicon channel, gate metal or fixed charge, and the layer was put at the interface by hand. The potentials have no explicit long-range electrostatics. PET-MAD's energies favour large dipoles more than r²SCAN's do, so it probably exaggerates differences between layers. The slab's free faces can set its gap. The melt's height is fixed by an assumed volume for each oxide, which the added thickness mostly repeats.", "note": "This is one small glass. Its step scatters from glass to glass by 0.6 to 1.2 V, depending on the layer, so only the mean of many is a prediction. A state's shares are as our DFT code divides it among the atoms, and another division would give other shares.", "caution": "Some of these results are doubtful; see the notes after them.", "zero_of_the_shifts": "The blank only adds HfO₂ to HfO₂, which should shift nothing, yet its vacuum step lies 0.26 ± 0.05 V from that of the stack with no layer, for an unknown cause. So the zero of these shifts is unsure by about that much, and those from the blank were mostly more negative than the measured ones.", "threshold_shift_of_all_cells_V": {"mean": -0.302, "standard_error": 0.072, "cells": 127, "mean_from_the_stack_with_no_layer": -0.039}, "r2SCAN": {"vacuum_step_hafnia_less_silica_eV": -0.677, "slab_gap_eV": 4.02, "highest_filled_state_shares": {"Si": 0.0, "O": 0.94, "Hf": 0.04, "Dy": 0.01, "Ta": 0.0}, "lowest_empty_state_shares": {"Si": 0.01, "O": 0.38, "Hf": 0.08, "Dy": 0.06, "Ta": 0.47}, "threshold_shift_V": -1.405, "largest_force_left_eV_per_angstrom": 0.904, "dopants": {"Dy": {"effective_coordination_number": 5.38, "oxygen_bond_angstrom": 2.263, "share_of_its_oxygens_on_Si": 0.39, "share_of_its_oxygens_on_Hf": 0.52}, "Ta": {"effective_coordination_number": 4.12, "oxygen_bond_angstrom": 1.897, "share_of_its_oxygens_on_Si": 0.0, "share_of_its_oxygens_on_Hf": 0.56}}, "Si_O_Si_bridges": 43, "oxygens_on_one_Si": 9, "O_O_bonds": 0}, "structure_from_the_learned_potentials": {"cell_angstrom": [10.5, 10.5, 29.0], "elements": "Si Si Si O O Si O Si O O O O O Si O Si O Si O O O Si O O Si O O O O O Si Si Si O Si Si O Si O O O O Si O Si O O O O O Si Si O O O Si Si O O O Si O O Si O O O O O O O O Hf O O O Hf O O O O O O O O O O O Hf Hf O O O O Hf O Hf Hf Hf Hf Hf O O O O Hf O Hf O Hf Hf O O O O Hf O O Hf O Hf Hf Hf O O Hf Hf O Hf Hf O O O O Hf O O O O O O O O O Dy O O Ta O O Ta O O O Dy O O O Dy O O O Dy O Dy Dy", "tags": "1000001001111010101000100000111111001100000110100011111111101111011010001222122122122221111112211121212112121222112111222112211122122121112212211111111111111111111111", "positions_angstrom": [[4.273, 6.059, 11.671], [4.351, 6.326, 8.64], [2.448, 8.462, 7.791], [2.838, 4.144, 5.951], [7.627, 9.33, 5.093], [5.653, 1.527, 7.54], [5.17, 0.772, 8.838], [7.677, 0.293, 5.787], [6.146, 0.677, 6.221], [8.247, 5.252, 12.419], [5.322, 1.45, 12.044], [3.802, 6.323, 10.142], [3.628, 7.161, 12.569], [7.079, 5.138, 5.893], [7.804, 7.835, 11.856], [1.261, 4.443, 6.2], [1.682, 3.958, 10.517], [0.442, 7.311, 6.141], [4.759, 9.604, 10.71], [1.574, 8.473, 6.407], [0.241, 3.421, 5.399], [9.214, 2.897, 5.716], [7.353, 3.15, 10.882], [8.537, 1.519, 5.056], [8.112, 7.9, 5.723], [5.745, 7.101, 8.481], [7.882, 7.853, 7.344], [10.353, 6.924, 7.592], [9.692, 3.868, 9.763], [9.045, 10.171, 12.023], [0.101, 7.475, 9.125], [9.22, 8.59, 11.558], [7.496, 6.289, 11.448], [0.487, 6.107, 9.895], [7.291, 6.694, 8.333], [4.309, 4.074, 6.629], [5.931, 0.887, 15.463], [6.707, 10.354, 14.56], [3.362, 9.729, 8.139], [4.557, 2.524, 6.941], [8.149, 4.062, 5.331], [8.451, 0.153, 7.205], [8.473, 1.536, 8.073], [9.535, 8.398, 9.927], [4.02, 10.414, 9.47], [7.405, 5.312, 7.485], [1.453, 8.401, 9.094], [3.285, 7.091, 7.705], [7.002, 2.208, 8.143], [9.685, 7.836, 5.289], [4.971, 10.416, 12.166], [8.826, 2.726, 10.516], [7.813, 6.296, 9.822], [3.716, 4.544, 12.116], [9.616, 2.307, 11.905], [10.058, 0.85, 12.498], [2.448, 0.922, 11.737], [8.98, 1.378, 9.59], [0.978, 0.251, 11.851], [4.376, 4.826, 8.064], [2.163, 3.897, 12.073], [5.896, 5.821, 11.653], [2.516, 2.333, 12.469], [0.598, 4.554, 9.419], [0.984, 4.418, 7.82], [2.876, 0.838, 10.186], [8.19, 9.965, 14.726], [9.368, 2.627, 7.314], [5.874, 9.714, 13.322], [7.318, 6.586, 5.158], [1.026, 5.926, 5.563], [5.529, 4.662, 5.703], [0.981, 9.892, 19.814], [3.806, 6.359, 22.121], [6.294, 1.113, 23.88], [3.806, 9.859, 22.123], [6.425, 6.404, 19.771], [6.336, 6.36, 21.923], [1.089, 6.355, 21.944], [5.498, 2.002, 17.868], [6.293, 4.611, 23.878], [3.494, 1.106, 23.941], [7.199, 3.014, 14.271], [8.733, 8.107, 23.944], [1.048, 4.606, 23.9], [6.293, 8.116, 23.873], [9.063, 2.852, 22.129], [10.4, 2.836, 18.365], [6.154, 2.675, 19.719], [6.392, 9.927, 19.702], [7.78, 3.134, 18.395], [2.87, 6.057, 18.886], [4.843, 9.759, 18.357], [6.335, 9.866, 21.919], [2.345, 6.357, 23.524], [5.277, 6.619, 17.912], [1.118, 6.448, 19.792], [9.399, 4.506, 17.71], [10.181, 1.104, 22.424], [6.832, 2.627, 16.396], [7.586, 9.858, 23.508], [5.019, 7.984, 20.286], [1.09, 9.858, 21.943], [5.938, 6.167, 14.745], [2.84, 3.307, 18.572], [2.345, 2.855, 23.523], [10.319, 10.182, 18.181], [10.178, 4.604, 22.426], [7.931, 5.779, 18.61], [7.586, 6.357, 23.51], [2.345, 9.857, 23.524], [9.062, 9.855, 22.127], [7.772, 10.083, 18.227], [10.317, 8.079, 20.217], [6.338, 2.856, 21.921], [1.296, 2.751, 19.771], [3.114, 3.474, 15.872], [10.356, 1.15, 20.33], [7.586, 2.854, 23.51], [3.493, 8.107, 23.94], [4.924, 4.609, 22.404], [3.622, 4.759, 17.362], [8.912, 1.247, 18.66], [1.09, 2.851, 21.942], [3.809, 2.858, 22.125], [3.862, 8.014, 18.63], [1.467, 2.843, 15.105], [2.274, 8.334, 19.813], [4.923, 8.11, 22.402], [4.926, 1.109, 22.404], [3.345, 10.356, 12.606], [1.049, 8.108, 23.901], [8.732, 4.604, 23.942], [0.021, 6.16, 18.106], [10.179, 8.107, 22.426], [1.942, 8.658, 14.443], [2.254, 0.877, 19.377], [5.038, 1.109, 20.33], [1.05, 1.108, 23.901], [8.736, 1.103, 23.942], [10.447, 8.294, 16.322], [9.063, 6.356, 22.132], [3.492, 4.608, 23.939], [2.612, 6.212, 16.257], [6.054, 3.437, 12.486], [10.412, 1.298, 14.013], [8.083, 4.678, 16.093], [6.616, 6.063, 16.364], [1.147, 4.219, 13.279], [10.451, 7.929, 12.319], [1.728, 7.856, 16.053], [5.459, 4.576, 20.194], [7.454, 8.136, 19.86], [7.637, 7.586, 16.526], [10.047, 0.034, 15.87], [7.544, 1.201, 20.122], [1.593, 1.173, 16.142], [0.021, 3.935, 15.856], [9.083, 4.119, 14.062], [0.369, 4.594, 20.294], [2.66, 8.992, 17.188], [8.626, 1.609, 16.588], [8.93, 8.077, 18.194], [5.558, 4.321, 16.839], [3.512, 1.035, 17.615], [1.976, 8.436, 12.375]]}, "structure_after_r2SCAN": {"cell_angstrom": [10.5, 10.5, 29.0], "elements": "Si Si Si O O Si O Si O O O O O Si O Si O Si O O O Si O O Si O O O O O Si Si Si O Si Si O Si O O O O Si O Si O O O O O Si Si O O O Si Si O O O Si O O Si O O O O O O O O Hf O O O Hf O O O O O O O O O O O Hf Hf O O O O Hf O Hf Hf Hf Hf Hf O O O O Hf O Hf O Hf Hf O O O O Hf O O Hf O Hf Hf Hf O O Hf Hf O Hf Hf O O O O Hf O O O O O O O O O Dy O O Ta O O Ta O O O Dy O O O Dy O O O Dy O Dy Dy", "tags": "1000001001111010101000100000111111001100000110100011111111101111011010001222122122122221111112211121212112121222112111222112211122122121112212211111111111111111111111", "positions_angstrom": [[4.301, 5.974, 11.643], [4.351, 6.326, 8.64], [2.448, 8.462, 7.791], [2.838, 4.144, 5.951], [7.627, 9.33, 5.093], [5.653, 1.527, 7.54], [5.212, 0.732, 8.823], [7.677, 0.293, 5.787], [6.146, 0.677, 6.221], [8.302, 5.144, 12.331], [5.27, 1.334, 12.089], [3.788, 6.33, 10.139], [3.67, 7.025, 12.618], [7.079, 5.138, 5.893], [7.834, 7.735, 11.82], [1.261, 4.443, 6.2], [1.682, 3.842, 10.434], [0.442, 7.311, 6.141], [4.673, 9.528, 10.635], [1.574, 8.473, 6.407], [0.241, 3.421, 5.399], [9.214, 2.897, 5.716], [7.286, 3.128, 10.832], [8.537, 1.519, 5.056], [8.112, 7.9, 5.723], [5.745, 7.101, 8.481], [7.882, 7.853, 7.344], [10.353, 6.924, 7.592], [9.661, 3.886, 9.752], [8.984, 10.14, 11.822], [0.124, 7.44, 9.125], [9.21, 8.535, 11.495], [7.522, 6.191, 11.402], [0.531, 6.076, 9.892], [7.291, 6.694, 8.333], [4.309, 4.074, 6.629], [6.03, 0.391, 15.073], [6.798, 9.835, 14.213], [3.362, 9.729, 8.139], [4.557, 2.524, 6.941], [8.149, 4.062, 5.331], [8.451, 0.153, 7.205], [8.473, 1.536, 8.073], [9.519, 8.337, 9.874], [4.026, 10.415, 9.434], [7.405, 5.312, 7.485], [1.462, 8.384, 9.095], [3.285, 7.091, 7.705], [7.002, 2.208, 8.143], [9.685, 7.836, 5.289], [4.923, 10.3, 12.093], [8.767, 2.751, 10.484], [7.846, 6.249, 9.783], [3.69, 4.459, 12.018], [9.591, 2.276, 11.845], [10.047, 0.764, 12.272], [2.431, 0.879, 11.65], [8.98, 1.392, 9.58], [0.954, 0.23, 11.576], [4.376, 4.826, 8.064], [2.143, 3.838, 11.997], [5.914, 5.763, 11.542], [2.439, 2.255, 12.476], [0.592, 4.522, 9.409], [0.984, 4.418, 7.82], [2.955, 0.922, 10.136], [8.272, 9.415, 14.307], [9.368, 2.627, 7.314], [5.836, 9.325, 13.015], [7.318, 6.586, 5.158], [1.026, 5.926, 5.563], [5.529, 4.662, 5.703], [0.934, 9.146, 19.235], [3.629, 5.68, 21.562], [6.116, 0.433, 23.321], [3.629, 9.179, 21.563], [6.344, 5.771, 19.262], [6.158, 5.68, 21.364], [0.911, 5.676, 21.385], [5.549, 1.328, 17.39], [6.115, 3.931, 23.318], [3.317, 0.426, 23.381], [7.413, 2.531, 13.974], [8.556, 7.427, 23.384], [0.871, 3.926, 23.341], [6.116, 7.436, 23.314], [8.885, 2.173, 21.569], [10.396, 2.081, 17.846], [6.121, 2.017, 19.214], [6.215, 9.255, 19.143], [7.822, 2.516, 18.02], [2.824, 5.276, 18.652], [4.637, 8.998, 17.746], [6.158, 9.186, 21.36], [2.168, 5.677, 22.964], [5.201, 5.912, 17.465], [1.031, 5.816, 19.311], [9.493, 3.914, 17.448], [10.003, 0.424, 21.864], [6.959, 2.037, 15.986], [7.409, 9.178, 22.949], [4.894, 7.307, 19.727], [0.912, 9.178, 21.383], [5.94, 5.093, 14.212], [2.835, 2.589, 18.137], [2.167, 2.175, 22.964], [10.168, 9.503, 17.66], [10.0, 3.924, 21.867], [7.958, 5.236, 18.168], [7.409, 5.677, 22.951], [2.168, 9.177, 22.965], [8.885, 9.175, 21.567], [7.598, 9.448, 17.698], [10.188, 7.427, 19.645], [6.16, 2.176, 21.361], [1.221, 2.019, 19.266], [3.12, 3.266, 15.438], [10.251, 0.421, 19.798], [7.408, 2.174, 22.95], [3.316, 7.427, 23.38], [4.747, 3.929, 21.845], [3.726, 4.152, 17.139], [8.829, 0.548, 18.209], [0.913, 2.171, 21.382], [3.631, 2.178, 21.565], [3.655, 7.276, 18.117], [1.523, 2.397, 14.843], [2.231, 7.573, 19.544], [4.746, 7.431, 21.843], [4.748, 0.429, 21.844], [3.271, 10.273, 12.545], [0.872, 7.428, 23.341], [8.555, 3.924, 23.382], [0.156, 5.703, 17.449], [10.001, 7.427, 21.866], [1.887, 8.276, 14.455], [2.16, 0.209, 18.986], [4.874, 0.449, 19.724], [0.872, 0.428, 23.341], [8.558, 0.423, 23.383], [10.101, 7.65, 15.715], [8.886, 5.676, 21.572], [3.315, 3.928, 23.379], [2.919, 5.978, 16.208], [6.048, 3.392, 12.554], [10.467, 1.061, 13.802], [8.162, 4.169, 15.798], [6.566, 5.347, 15.894], [1.06, 4.183, 13.117], [10.478, 7.993, 12.281], [1.411, 7.184, 15.862], [5.349, 3.911, 19.606], [7.322, 7.524, 19.352], [7.279, 7.025, 16.038], [10.15, -0.535, 15.427], [7.423, 0.486, 19.653], [1.759, 0.729, 15.823], [0.078, 3.474, 15.624], [9.225, 3.83, 13.794], [0.064, 3.962, 19.578], [1.944, 8.373, 17.218], [8.655, 0.948, 16.161], [8.751, 7.494, 17.644], [5.634, 3.657, 16.534], [3.548, 0.433, 17.334], [2.047, 8.33, 12.375]]}, "notes_on_the_results": {"known_limit": "Where our DFT code holds a lanthanide's 4f shell in the core, it uses pslibrary's PAW files with an added f projector. That projector was set by agreement with VASP, so a repeat in VASP isn't wholly independent. "}, "run_times": ["melt and quench of 2 cells with the learned potential PET-MAD, 64 runs (166 atoms): 2,088 to 6,981 s each on 4 vCPUs (AMD EPYC, Intel Xeon).", "r²SCAN relaxation in our DFT code, 127 runs (166 atoms): 126 to 1,321 s each on 16 vCPUs (AMD EPYC, Intel Xeon).", "HSE06 single point in our DFT code, 4 runs (166 atoms): 553 to 970 s each on 16 vCPUs (AMD EPYC, Intel Xeon)."]}